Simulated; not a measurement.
{"formula": "Yb3TlN", "space_group": "Pm-3m", "property": "Bader charges", "method": {"name": "r²SCAN, with Bader's analysis of the density", "program": "our DFT code", "known_error": "In our tests on over 100 crystals, our DFT code's and VASP's mean charges of an element differed by 0.01 e in the median, and by about 0.3 e at most, in perchlorates, where our DFT code's match a calculation with all the electrons."}, "notes": ["A Bader charge is not an oxidation state: in a salt it's usually smaller, and in an alloy it also counts how the atoms share the space.", "Our own script averages the atoms' charges, and gives any maximum of the density on a bond between two like atoms of a non-metal or metalloid to those atoms.", "Electrons between the atoms, as in an electride, count as an atom's unless the density has a maximum there.", "The values leave out spin–orbit coupling.", "The remaining notes are on the crystal's structure and ground state.", "r²SCAN binds trivalent Yb too weakly, by about 0.6 eV for each Yb atom beyond its usual error, and divalent YbCl₂ by 0.4, in our tests against measurement. It also puts Yb's filled 4f levels too high, which narrows the gap of a compound of divalent Yb or closes it."], "caution": "The crystal's structure or ground state is in some doubt; see the notes after the results.", "structure": {"cell": {"a": 4.793}, "sites": [["Yb", "3c", 0, 0.5, 0.5], ["Tl", "1a", 0, 0, 0], ["N", "1b", 0.5, 0.5, 0.5]], "relaxed_in": "r²SCAN", "starting_structure": "a calculated one from the Alexandria database"}, "values": {"mean_charges_e": {"Yb": 1.39, "Tl": -2.2, "N": -1.98}, "mean_basin_volumes_Å3": {"Yb": 17.2, "Tl": 43.0, "N": 15.6}}, "ground_state": {"method": "r²SCAN", "program": "our DFT code", "energy_above_hull_meV_per_atom": 0, "magnetic_order": "ferromagnetic"}, "notes_on_the_results": {"notes": ["The remaining notes are on the crystal's structure and ground state.", "DFT often gives a metal weak moments that the real one lacks, so this one's may not be real.", "Spin–orbit coupling takes the ground state's density of states at the Fermi level from 2.39 to 3.85 per eV per atom. So large a change may come from a sharp peak, and is then unreliable.", "Spin–orbit coupling takes the ground state's largest spin moment from 0.43 to 0.29 μB."]}, "run_times": {"this_property": ["Our DFT code, r²SCAN single point with Bader charges (5 atoms, 864 k-points, spin-polarised): 78 s on 4 vCPUs (Intel Xeon)."]}}